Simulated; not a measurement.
{"material": "monolayer MoSe₂ on Zr(0001)", "family": "contacts to monolayer semiconductors", "design": {"channel": "MoSe2", "contact": "Zr", "face": null}, "system": "monolayer MoSe₂ on Zr(0001)", "channel": "MoSe₂", "contact": "Zr", "contact_structure": "hcp", "contact_face": "(0001)", "method": "One unstrained sheet on a slab of the contact, relaxed in r²SCAN+rVV10 by our DFT code, with 0.1 eV of Gaussian smearing, from a structure that the learned potential PET-MAD had chosen and relaxed. The free sheet's HSE06 band edges, with spin–orbit shifts from r²SCAN in VASP, are placed by the electrostatic potential at the sheet's innermost atoms. The values are the cells' weighted mean.", "check_against_measurements": {"summary": "Against published spectra of 18 monolayers on clean conductors (such as those of Bruix et al.), hole barriers were 0.20 eV off (root mean square, and 0.64 at worst), and the change from one channel to another 0.13 eV off, while three monolayer transistors' electron barriers (Xing et al. and Liu et al.) were 0.16 to 0.63 eV under the calculated ones. The change from one contact to another is much less sure: in those spectra it was 0.23 eV off, no better than predicting no change (0.20), and in devices, mostly of thicker flakes that were calculated as one sheet, it was 0.34 eV off against 0.42, a gain that rests on one laboratory's series, with only 5 of 14 large calculated changes measured at half their size or more. One more measured contact gave no result, as its relaxation didn't settle. A later comparison, with one spectrum each of MoSSe, WSSe, PtTe₂, phosphorene, arsenene and PbI₂ (such as that of Sakano et al.), was worse: their hole barriers were 0.38 eV off (0.73 for phosphorene), and a change of channel 0.41 eV, against 0.73 for predicting none. Beyond those, only the dichalcogenides of Mo and W, PtSe₂, InSe and GaSe were compared. The other properties, the metallic compounds and most of the other contacts weren't.", "properties": {"electron barrier": {"bar": "missed, with an error of 0.23 eV in a change of contact in spectra, against 0.20 for predicting no change, though it met the bar in devices and, over all the spectra, for a change of channel", "least_change_taken_as_resolved": "0.45 eV"}, "hole barrier": {"bar": "missed, with an error of 0.23 eV in a change of contact in spectra, against 0.20 for predicting no change, though it met the bar in devices and, over all the spectra, for a change of channel", "least_change_taken_as_resolved": "0.45 eV"}}, "failed": {"a barrier's change between two contacts, against spectra": "an error in a change of 0.23 eV, against a bar of 0.40 and 0.20 for predicting no change, though it beat that against devices"}}, "limits": "This is an ideal, clean and static contact to an undoped sheet, unlike a metal that is evaporated straight onto one. The free sheet's edges are moved rigidly, which leaves out the contact's screening of the gap and the mixing of their states. Barriers read from transistors can be far lower. Only pure Fe, Co and Ni have spin, and no charge density wave is looked for, though a contact's free top layer can relax into one. The sheet can shift one thin slab's work function by up to about 0.3 eV.", "caution": "Some of these results are doubtful; see the notes after them.", "definitions": "The electron barrier is the sheet's conduction edge less the Fermi level, and the hole barrier the Fermi level less its valence edge. The spacing is between the two facing planes of atoms. The work of separation parts the two without letting either relax.", "free_sheet": {"structure": "2H", "lattice_A": [3.304, 3.304], "ionisation_energy_eV": 5.622, "electron_affinity_eV": 3.817}, "values": {"electron_barrier_eV": 0.684, "hole_barrier_eV": 1.121, "work_function_of_slab_underside_eV": 4.326, "vacuum_level_change_on_adding_sheet_eV": 0.092, "rigid_work_of_separation_J_per_m2": 2.43, "spacing_between_outer_planes_A": 1.973}, "cells": [{"contact_thickness": "4 planes", "contact_strains": [0.0217, 0.0217], "area_A2": 9.45, "weight": 0.5, "values": {"electron_barrier_eV": 0.689, "hole_barrier_eV": 1.116, "work_function_of_slab_underside_eV": 4.325, "vacuum_level_change_on_adding_sheet_eV": 0.096, "rigid_work_of_separation_J_per_m2": 2.446, "spacing_between_outer_planes_A": 1.967}, "largest_force_eV_per_A": 0.005, "structure_from_learned_potential": {"cell_A": [[3.304, 0.0, 0.0], [-1.652, 2.861, 0.0], [0.0, 0.0, 26.966]], "symbols": ["Mo", "Se", "Se", "Zr", "Zr", "Zr", "Zr"], "positions_A": [[1.664, 2.844, 18.321], [1.664, 4.75, 19.966], [1.668, 4.754, 16.547], [0.015, -0.012, 14.565], [0.0, 1.907, 12.026], [0.0, 0.0, 9.403], [0.0, 1.907, 7.0]]}, "structure_after_dft": {"cell_A": [[3.304, 0.0, 0.0], [-1.652, 2.861, 0.0], [0.0, 0.0, 26.966]], "symbols": ["Mo", "Se", "Se", "Zr", "Zr", "Zr", "Zr"], "positions_A": [[1.653, 2.859, 18.282], [1.653, 4.766, 19.926], [1.653, 4.766, 16.506], [0.001, -0.002, 14.539], [0.0, 1.907, 12.049], [0.0, 0.0, 9.439], [0.0, 1.907, 7.051]]}}, {"contact_thickness": "5 planes", "contact_strains": [0.0217, 0.0217], "area_A2": 9.45, "weight": 0.5, "values": {"electron_barrier_eV": 0.68, "hole_barrier_eV": 1.126, "work_function_of_slab_underside_eV": 4.326, "vacuum_level_change_on_adding_sheet_eV": 0.088, "rigid_work_of_separation_J_per_m2": 2.414, "spacing_between_outer_planes_A": 1.979}, "largest_force_eV_per_A": 0.032, "structure_from_learned_potential": {"cell_A": [[3.304, 0.0, 0.0], [-1.652, 2.861, 0.0], [0.0, 0.0, 29.525]], "symbols": ["Mo", "Se", "Se", "Zr", "Zr", "Zr", "Zr", "Zr"], "positions_A": [[1.661, 2.843, 20.879], [1.661, 4.749, 22.525], [1.665, 4.753, 19.105], [0.011, -0.013, 17.124], [0.0, 1.907, 14.574], [0.0, 0.0, 12.009], [0.0, 1.907, 9.404], [0.0, 0.0, 7.0]]}, "structure_after_dft": {"cell_A": [[3.304, 0.0, 0.0], [-1.652, 2.861, 0.0], [0.0, 0.0, 29.525]], "symbols": ["Mo", "Se", "Se", "Zr", "Zr", "Zr", "Zr", "Zr"], "positions_A": [[1.654, 2.854, 20.824], [1.654, 4.761, 22.469], [1.654, 4.762, 19.056], [0.001, -0.006, 17.078], [0.0, 1.907, 14.59], [0.0, 0.0, 12.039], [0.0, 1.907, 9.46], [0.0, 0.0, 7.069]]}}], "notes_on_the_results": {"notes": ["the sheet is bound by over 2 J/m², so mixed states probably fill its gap, and the barriers only say where the free sheet's edges would lie"]}, "run_times": ["starting structure from the learned potential PET-MAD, 2 runs (7 to 8 atoms): 17 to 25 s each on 16 vCPUs (AMD EPYC).", "r²SCAN+rVV10 relaxation in our DFT code, 2 runs (7 to 8 atoms): 34 to 46 s each on 16 vCPUs (Intel Xeon).", "r²SCAN+rVV10 single point in our DFT code, 2 runs (7 to 8 atoms): 35 s each on 16 vCPUs (AMD EPYC, Intel Xeon).", "r²SCAN+rVV10 single points on the whole and its two parts in our DFT code, 2 runs (7 to 8 atoms): 37 to 45 s each on 16 vCPUs (AMD EPYC, Intel Xeon)."]}